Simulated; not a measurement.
{"formula": "Ba2GeTe2S2", "space_group": "P2_1/m", "property": "infrared spectrum", "method": {"name": "r²SCAN+rVV10, from the harmonic vibrations at Γ and the Born charges, with the response to a field in r²SCAN", "program": "dft", "known_error": "In our tests of r²SCAN on 200 measured infrared and Raman lines of 41 crystals, half of the frequencies were within 1.6% and nine in ten within 7%, soft ones worst, but no intensity was compared with a measurement."}, "notes": ["By symmetry, the optical modes are 13Ag + 8Bg, seen in Raman spectra alone; and 7Au + 11Bu, seen in infrared spectra alone.", "Only a few kinds of bond are examined in naming a mode's motion, so it may also stretch others.", "The lines are at their harmonic, transverse frequencies. Stability away from Γ wasn't calculated. Intensities are areas, averaged over directions and for a mole of the formula as it's written. A relative one has the largest as 100, and is null where symmetry forbids the line. Brackets give the direction of the field that is absorbed. Only the main shares of the kinetic energy are given.", "The values leave out spin–orbit coupling.", "The remaining notes are on the crystal's structure and ground state.", "Without spin–orbit coupling, a narrow gap in r²SCAN+rVV10 of a compound of Sb, Te, Hg or Tl can be too wide as well as too narrow.", "With spin–orbit coupling a gap in r²SCAN+rVV10 is usually too narrow, so it needn't be nearer the real one than the gap without."], "caution": "Some of these results are doubtful; see the notes after them.", "values": {"infrared_active_lines": 18, "strongest_line_cm-1": 250, "its_intensity_km_per_mol": 300, "total_intensity_km_per_mol": 1490, "highest_polar_longitudinal_frequency_cm-1": 390, "lines": [{"frequency_cm-1": 42, "symmetry": "Ag", "relative_intensity": null, "raman_active": true, "kinetic_energy": "Te 46%, Ba 42%"}, {"frequency_cm-1": 46, "symmetry": "Au (∥ b)", "relative_intensity": 0, "raman_active": false, "kinetic_energy": "Te 68%, Ba 31%", "motion": "turns GeTe₂S₂ groups"}, {"frequency_cm-1": 51, "symmetry": "Bg", "relative_intensity": null, "raman_active": true, "kinetic_energy": "Te 82%, Ba 16%"}, {"frequency_cm-1": 59, "symmetry": "Bg", "relative_intensity": null, "raman_active": true, "kinetic_energy": "Te 64%, Ba 24%"}, {"frequency_cm-1": 61, "symmetry": "Bu (⊥ b)", "relative_intensity": 2, "raman_active": false, "kinetic_energy": "Ba 49%, Te 47%"}, {"frequency_cm-1": 63, "symmetry": "Ag", "relative_intensity": null, "raman_active": true, "kinetic_energy": "Te 61%, Ba 25%", "motion": "shifts GeTe₂S₂ groups"}, {"frequency_cm-1": 65, "symmetry": "Ag", "relative_intensity": null, "raman_active": true, "kinetic_energy": "Te 43%, Ba 37%, Ge 15%"}, {"frequency_cm-1": 65, "symmetry": "Au (∥ b)", "relative_intensity": 21, "raman_active": false, "kinetic_energy": "Te 54%, Ba 38%"}, {"frequency_cm-1": 67, "symmetry": "Bu (⊥ b)", "relative_intensity": 6, "raman_active": false, "kinetic_energy": "Te 52%, Ba 47%"}, {"frequency_cm-1": 74, "symmetry": "Bg", "relative_intensity": null, "raman_active": true, "kinetic_energy": "Ba 71%, Te 22%"}, {"frequency_cm-1": 76, "symmetry": "Au (∥ b)", "relative_intensity": 0, "raman_active": false, "kinetic_energy": "Ba 70%, Te 29%"}, {"frequency_cm-1": 77, "symmetry": "Ag", "relative_intensity": null, "raman_active": true, "kinetic_energy": "Ba 87%"}, {"frequency_cm-1": 79, "symmetry": "Ag", "relative_intensity": null, "raman_active": true, "kinetic_energy": "Te 80%", "motion": "bends GeTe₂S₂ groups"}, {"frequency_cm-1": 83, "symmetry": "Bu (⊥ b)", "relative_intensity": 29, "raman_active": false, "kinetic_energy": "Ba 50%, Te 49%"}, {"frequency_cm-1": 86, "symmetry": "Ag", "relative_intensity": null, "raman_active": true, "kinetic_energy": "Ba 74%, Te 17%"}, {"frequency_cm-1": 87, "symmetry": "Bg", "relative_intensity": null, "raman_active": true, "kinetic_energy": "Ba 56%, Te 28%"}, {"frequency_cm-1": 90, "symmetry": "Ag", "relative_intensity": null, "raman_active": true, "kinetic_energy": "Ba 61%, Te 32%"}, {"frequency_cm-1": 92, "symmetry": "Bu (⊥ b)", "relative_intensity": 27, "raman_active": false, "kinetic_energy": "Ba 49%, Te 42%"}, {"frequency_cm-1": 98, "symmetry": "Bu (⊥ b)", "relative_intensity": 8, "raman_active": false, "kinetic_energy": "Te 42%, Ba 26%, Ge 24%", "motion": "bends GeTe₂S₂ groups"}, {"frequency_cm-1": 103, "symmetry": "Bg", "relative_intensity": null, "raman_active": true, "kinetic_energy": "Ge 44%, S 28%, Ba 27%"}, {"frequency_cm-1": 103, "symmetry": "Ag", "relative_intensity": null, "raman_active": true, "kinetic_energy": "Ba 55%, Te 29%"}, {"frequency_cm-1": 106, "symmetry": "Au (∥ b)", "relative_intensity": 9, "raman_active": false, "kinetic_energy": "Ge 54%, S 26%", "motion": "bends GeTe₂S₂ groups"}, {"frequency_cm-1": 112, "symmetry": "Bu (⊥ b)", "relative_intensity": 14, "raman_active": false, "kinetic_energy": "Ba 84%"}, {"frequency_cm-1": 165, "symmetry": "Au (∥ b)", "relative_intensity": 45, "raman_active": false, "kinetic_energy": "S 89%"}, {"frequency_cm-1": 166, "symmetry": "Bg", "relative_intensity": null, "raman_active": true, "kinetic_energy": "S 96%"}, {"frequency_cm-1": 177, "symmetry": "Ag", "relative_intensity": null, "raman_active": true, "kinetic_energy": "Te 47%, S 30%, Ge 20%", "motion": "stretches Ge–Te symmetrically"}, {"frequency_cm-1": 178, "symmetry": "Au (∥ b)", "relative_intensity": 0, "raman_active": false, "kinetic_energy": "S 99%", "motion": "bends GeTe₂S₂ groups"}, {"frequency_cm-1": 182, "symmetry": "Bu (⊥ b)", "relative_intensity": 0, "raman_active": false, "kinetic_energy": "Te 49%, S 25%, Ge 24%", "motion": "stretches Ge–Te symmetrically"}, {"frequency_cm-1": 185, "symmetry": "Bg", "relative_intensity": null, "raman_active": true, "kinetic_energy": "S 94%", "motion": "bends GeTe₂S₂ groups"}, {"frequency_cm-1": 197, "symmetry": "Bu (⊥ b)", "relative_intensity": 46, "raman_active": false, "kinetic_energy": "S 80%", "motion": "bends GeTe₂S₂ groups"}, {"frequency_cm-1": 210, "symmetry": "Ag", "relative_intensity": null, "raman_active": true, "kinetic_energy": "S 74%, Te 16%", "motion": "bends GeTe₂S₂ groups"}, {"frequency_cm-1": 235, "symmetry": "Ag", "relative_intensity": null, "raman_active": true, "kinetic_energy": "S 69%, Ge 25%", "motion": "bends GeTe₂S₂ groups"}, {"frequency_cm-1": 243, "symmetry": "Bu (⊥ b)", "relative_intensity": 60, "raman_active": false, "kinetic_energy": "S 76%, Ge 20%", "motion": "bends GeTe₂S₂ groups"}, {"frequency_cm-1": 250, "symmetry": "Bu (⊥ b)", "relative_intensity": 100, "raman_active": false, "kinetic_energy": "Ge 75%, Te 17%", "motion": "stretches Ge–Te antisymmetrically"}, {"frequency_cm-1": 251, "symmetry": "Ag", "relative_intensity": null, "raman_active": true, "kinetic_energy": "Ge 68%, S 17%", "motion": "stretches Ge–Te antisymmetrically"}, {"frequency_cm-1": 370, "symmetry": "Au (∥ b)", "relative_intensity": 90, "raman_active": false, "kinetic_energy": "S 67%, Ge 33%", "motion": "stretches Ge–S antisymmetrically"}, {"frequency_cm-1": 370, "symmetry": "Bg", "relative_intensity": null, "raman_active": true, "kinetic_energy": "S 67%, Ge 32%", "motion": "stretches Ge–S antisymmetrically"}, {"frequency_cm-1": 379, "symmetry": "Ag", "relative_intensity": null, "raman_active": true, "kinetic_energy": "S 79%, Ge 21%", "motion": "stretches Ge–S symmetrically"}, {"frequency_cm-1": 383, "symmetry": "Bu (⊥ b)", "relative_intensity": 38, "raman_active": false, "kinetic_energy": "S 79%, Ge 21%", "motion": "stretches Ge–S symmetrically"}]}, "structure": {"cell": {"a": 7.319, "b": 7.034, "c": 9.111, "beta": 108.2}, "sites": [["Ba", "2e", 0.2117, 0.25, 0.0529], ["Ba", "2e", 0.2097, 0.25, 0.5521], ["Ge", "2e", 0.7841, 0.25, 0.1963], ["Te", "2e", 0.6121, 0.25, 0.4032], ["Te", "2e", 0.6139, 0.25, 0.9036], ["S", "4f", 0.0144, 0.504, 0.7519]], "relaxed_in": "r²SCAN+rVV10", "starting_structure": "a calculated one from the Open Quantum Materials Database"}, "ground_state": {"method": "r²SCAN+rVV10", "program": "dft", "energy_above_hull_meV_per_atom": 0, "magnetic_order": "none"}, "notes_on_the_results": {"notes": ["The second strongest line, at 370 cm⁻¹, is 90% as strong as the strongest, so a small error could make them change places.", "The Born charges, as means over directions and each element's atoms, are 2.71 for Ba, 2.38 for Ge, −1.88 for Te and −2.03 for S. A line's dipole needn't follow from the mean Born charges, since their principal values run from 2.05 to 3.38 for Ba, from 1.98 to 2.99 for Ge and from −2.82 to −1.40 for Te."]}, "run_times": {"this_property": ["r²SCAN+rVV10 finite-difference Γ-point phonons with their ground state (14 atoms, 60 k-points): 2.9 min on 16 vCPUs (Intel Xeon).", "r²SCAN DFPT permittivity and Born charges with their ground state (14 atoms, 60 k-points, further k-points of its own for the field's response): 81 s on 16 vCPUs (AMD EPYC).", "Together these used 68 vCPU-minutes."]}}